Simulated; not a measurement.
{"formula": "CsTlRu2O8", "space_group": "C2/m", "property": "magnetic ground state among collinear orders", "method": {"name": "r²SCAN", "program": "dft", "known_error": "On oxides and halides that come out as metals without a U in our tests, it told rightly whether a magnet has a net moment or is an antiferromagnet in 25 of 44, and gave moments to 32 of 38 that have no magnetic order. Its competing phases and elements may have used any of our builds. Put on one zero, their energies agreed within 0.13 meV per atom in nine of ten, but about one magnetic run in fifty ended in another state."}, "notes": ["The moments are spins alone, and a site's is that within a sphere whose radius is about 0.4 of its atom's shortest bond. That holds only a third to three quarters of a 4d or 5d ion's spin.", "A label such as O1 counts that element's sites, in the structure's order.", "The values with spin–orbit coupling rest on a further run, with no atom moved and the spins started along c. All the others leave it out.", "Without a U, r²SCAN can turn an insulating oxide or halide with moments into a metal.", "The magnetic orders were compared without spin–orbit coupling, which is strong on Ru, and can change which is lowest.", "r²SCAN can give a metal moments that are too large, or that the real one lacks, and can choose the wrong order."], "caution": "Some of these results are doubtful; see the notes after them.", "values": {"magnetic_order": "antiferromagnetic", "kind_of_order_is_decided_in_this_method": false, "net_moment_μB_per_formula_unit": 0.0, "site_moments_μB": {"Ru": [0.38, -0.38], "O1": [0.09, -0.09], "O2": [0.1, -0.1], "O3": [0.08, -0.08]}, "with_spin_orbit": {"sizes_of_spin_moments_μB": {"Ru": 0.38}}, "without_it_on_the_same_k_points": {"sizes_of_spin_moments_μB": {"Ru": 0.38}}, "list_of_orders": [{"order": "the ground state's order (spins opposed in none of the Ru–Ru pairs at 4.40 Å, all at 5.03 Å and none at 5.15 Å)", "energy_meV_per_magnetic_atom": -0.9}, {"order": "parallel spins", "energy_meV_per_magnetic_atom": 0}, {"order": "spins opposed in half of the Ru–Ru pairs at 4.40 Å, half at 5.03 Å and half at 5.15 Å", "energy_meV_per_magnetic_atom": 6.8}, {"order": "spins opposed in all of the Ru–Ru pairs at 4.40 Å, all at 5.03 Å and half at 5.15 Å", "energy_meV_per_magnetic_atom": 8.8}]}, "structure": {"cell": {"a": 8.179, "b": 6.262, "c": 9.295, "beta": 94.15}, "sites": [["Cs", "2a", 0, 0, 0], ["Tl", "2c", 0, 0, 0.5], ["Ru", "4i", 0.4522, 0, 0.7298], ["O", "4i", 0.3326, 0, 0.569], ["O", "4i", 0.3477, 0, 0.8841], ["O", "8j", 0.0678, 0.2684, 0.7312]], "relaxed_in": "r²SCAN", "starting_structure": "a calculated one from the Alexandria database"}, "ground_state": {"method": "r²SCAN", "program": "dft", "energy_above_hull_meV_per_atom": 69}, "notes_on_the_results": {"notes": ["By their coarse meshes of k-points, the list's energies can be several meV off.", "The magnetic order is undecided, since the lowest states are too close to rank with confidence. One of them has a net moment of 2.0 μB per formula unit, and the values are for another. Spins are parallel out to 4.40 Å, and opposed in all of the Ru–Ru pairs at 5.03 Å and in none at 5.15 Å. The spins form (001) layers 4.3 to 5.0 Å apart, two up and two down.", "This is the lowest state found from 19 collinear starts. The list's distances and energies, per Ru, are from rougher runs with fewer k-points, on the structure relaxed from parallel spins. With the two compared states relaxed and with the full k-points, this state lies 0.9 meV per Ru below parallel spins. The list leaves out further states, from +10.1 up."]}}